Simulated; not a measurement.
{"material": "amorphous C₇₆H₂₄ at 2.646 g/cm³", "nominal_atomic_percent": {"C": 76.0, "H": 24.0}, "how_its_cells_were_made": "Learned potentials (NEPs) cooled 6 melts of about 118 atoms (starting temperature 4000 K) at 8.8 to 560 K/ps, at the stated density. Of several coolings of each, the amorphous one of lowest energy was annealed by the learned potential PET-MAD. The amorphous ones were 6 from NEP89. VASP, in r²SCAN+rVV10 without spin, then relaxed each glass's atoms at 0 K. Springs hindered gas molecules from forming while it was hot. The density is an input. So fast a quench leaves far more dangling bonds than a real film has, and the composition may really crystallise or unmix.", "cell": "Number 3 of 6. One cell's values scatter about the glass's.", "atoms_in_the_cell": {"C": 89, "H": 28}, "structure": {"method": "A learned potential's quench, last relaxed in r²SCAN+rVV10 by our DFT code.", "cubic_cell_side_angstrom": 8.83, "positions_angstrom": {"C": [[0.85, 5.12, 7.92], [3.82, 4.72, 7.73], [5.0, 6.63, 6.49], [3.58, 5.69, 0.02], [3.94, 8.33, 3.87], [2.47, 7.71, 1.88], [3.78, 1.07, 2.38], [0.69, 0.28, 6.63], [0.59, 6.27, 1.53], [6.96, 3.83, 8.25], [4.88, 1.45, 5.85], [1.33, 8.31, 2.61], [8.09, 0.5, 4.74], [7.08, 1.55, 4.45], [4.94, 7.47, 0.22], [5.47, 1.38, 0.52], [1.43, 4.85, 4.2], [0.01, 0.83, 8.81], [7.85, 2.9, 4.15], [2.55, 3.21, 2.72], [6.92, 4.82, 5.99], [6.05, 5.31, 1.08], [6.22, 5.35, 4.84], [2.11, 6.12, 3.62], [5.17, 5.44, 7.46], [1.42, 0.97, 2.31], [0.82, 5.48, 6.52], [1.11, 4.48, 5.57], [0.55, 7.76, 6.98], [4.79, 7.1, 4.01], [6.12, 7.57, 6.86], [7.64, 3.68, 1.83], [4.62, 0.97, 3.65], [6.61, 1.17, 1.23], [0.14, 8.37, 0.44], [0.51, 7.42, 8.34], [6.5, 4.93, 3.51], [3.71, 8.39, 2.36], [7.9, 7.96, 4.28], [2.66, 8.56, 4.7], [2.92, 5.2, 1.29], [0.62, 6.15, 0.02], [1.54, 7.58, 4.0], [0.4, 0.85, 5.37], [6.06, 0.72, 3.63], [0.48, 6.75, 6.06], [1.13, 3.11, 5.99], [2.98, 8.37, 6.18], [5.19, 6.77, 2.73], [7.85, 1.76, 0.51], [2.08, 6.21, 2.06], [3.58, 7.14, 6.78], [7.29, 2.52, 8.12], [5.01, 7.86, 1.78], [1.36, 3.73, 3.42], [0.64, 1.29, 7.62], [0.11, 7.77, 1.84], [5.63, 0.87, 7.95], [2.53, 1.32, 4.46], [4.09, 3.4, 8.27], [0.45, 2.62, 3.78], [6.38, 4.66, 7.2], [0.8, 2.71, 7.29], [1.17, 2.01, 4.96], [4.0, 1.78, 4.75], [3.09, 0.71, 7.07], [3.85, 3.71, 3.31], [3.53, 7.15, 8.32], [3.54, 2.89, 0.52], [0.23, 1.78, 2.57], [6.28, 1.9, 5.78], [6.94, 4.32, 0.77], [0.25, 7.11, 4.63], [1.02, 3.41, 0.8], [7.3, 3.84, 3.15], [4.52, 1.0, 7.02], [6.47, 0.1, 2.3], [7.65, 7.94, 2.68], [2.55, 1.65, 2.95], [8.67, 2.67, 1.44], [4.03, 3.27, 4.69], [5.94, 8.22, 8.2], [4.07, 1.54, 0.99], [5.91, 5.64, 2.44], [6.8, 1.52, 7.15], [5.24, 6.3, 5.07], [5.15, 5.96, 0.11], [0.88, 3.75, 8.27], [2.44, 3.66, 1.29]], "H": [[8.82, 5.52, 2.02], [7.04, 7.0, 6.84], [6.23, 2.98, 5.75], [6.21, 8.33, 6.1], [2.28, 8.03, 0.89], [7.86, 3.34, 5.11], [3.81, 5.1, 1.88], [6.89, 8.19, 8.74], [3.48, 0.82, 0.43], [2.62, 1.6, 6.71], [6.07, 8.72, 4.32], [3.13, 4.68, 6.89], [3.14, 6.09, 3.94], [7.52, 0.73, 7.03], [3.91, 4.77, 3.34], [8.23, 1.13, 2.74], [7.05, 7.44, 4.67], [7.22, 6.96, 2.57], [2.92, 6.34, 6.44], [1.63, 1.01, 1.24], [2.65, 7.69, 8.5], [3.25, 3.65, 5.33], [4.88, 2.89, 7.77], [8.83, 6.17, 4.12], [4.68, 3.37, 2.68], [2.68, 0.51, 8.04], [4.94, 3.68, 5.08], [7.93, 4.53, 5.87]]}}, "density": {"method": "It's an input.", "g_per_cm3": 2.65}, "pressure": {"method": "The static pressure at that density, in r²SCAN+rVV10 by our DFT code.", "known_error": "It was within 1.5 GPa of VASP's in 19 films. It depends on the quench, and isn't a prediction of a deposited film's stress.", "caution": "Some of these results are doubtful; see the notes after them.", "gpa": 17.1, "notes_on_the_results": {"caution": ["At this density the quenched network is strongly compressed, so the values below aren't those of a film that is free of stress."]}}, "thermal_conductivity": {"method": "Calculated by the harmonic theory of Allen and Feldman, in r²SCAN+rVV10 without spin, by our plane-wave PAW DFT code. That relaxed the cell's atoms again at its volume, to 0.003 eV/Å, and found its force constants by perturbation theory, at 500 eV and the k-point (¼, ¼, ¼). They were interpolated to 4×4×4 wavevectors. The long-ranged forces of the Born charges are left out in this cell, where the filled and empty levels at that k-point, which may be a defect's, lie within 0.5 eV, and the levels there are smeared by 0.05 eV. A mode's diffusivity sums its couplings to the others by the heat flux, and we gave that sum's delta function a Gaussian's standard deviation of 3 meV, which is four spacings of the lower half of the modes. The modes have Bose–Einstein statistics, and the structure is frozen at every temperature. Anharmonicity, the long free paths of sound waves, any electrons' heat and a film's interfaces are left out.", "known_error": "It failed its check, and can read far too low. For 17 films of silicon nitride, silicon and carbon at room temperature, it gave a median 0.7 of the measured value, and 0.4 to 1.0 for eight in ten. It told them apart no better than one constant does. Hydrogenated silicon came out at a third of the measured value, and a bulk diamond-like carbon at under a tenth. Three carbon films read 0.8 to 1.5 at room temperature, and 0.4 to 0.9 at 100 K.", "cautions": ["Some of these results are doubtful; see the notes after them."], "at_300_k_w_per_m_k": 1.91, "along_x_y_and_z_at_300_k_w_per_m_k": [1.28, 2.09, 2.35], "by_temperature_w_per_m_k": {"100 K": 0.439, "150 K": 0.831, "200 K": 1.23, "250 K": 1.59, "300 K": 1.91, "400 K": 2.4, "500 K": 2.73, "600 K": 2.96}, "notes_on_the_results": {"cautions": ["In this cell, halving or doubling the Gaussian changes the value at 300 K by 10%.", "In this cell, halving or doubling the Gaussian changes the value at 100 K by 34%."]}}, "run_times": ["r²SCAN+rVV10 relaxation, perturbation theory and Allen–Feldman sums in our DFT code (117 atoms): 359 s on 16 vCPUs (AMD EPYC)."]}